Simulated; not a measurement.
{"formula": "PbFe3(CO3)4", "space_group": "C2", "property": "magnetic ground state among collinear orders", "method": {"name": "r²SCAN+U (U = 2.5 eV on Fe)", "program": "dft", "known_error": "On oxides and halides with a U in our tests, it told rightly whether a magnet has a net moment or is an antiferromagnet in 158 of 184, missed measured ordered moments by 0.3 μB on average, and gave an order to 10 of 11 that really have none. Its competing phases and elements may have used any of our builds. Put on one zero, their energies agreed within 0.13 meV per atom in nine of ten, but about one magnetic run in fifty ended in another state."}, "notes": ["The moments are spins alone, and a site's is that within a sphere whose radius is about 0.4 of its atom's shortest bond.", "A label such as Fe2 counts that element's sites, in the structure's order.", "The values with spin–orbit coupling rest on a further run, with no atom moved and the spins started along c. All the others leave it out.", "In our tests on oxides, the gap in r²SCAN with a U missed measured ones by 0.5 eV on average, and was about as often too wide as too narrow.", "With spin–orbit coupling a gap in r²SCAN+U is usually too narrow, so it needn't be nearer the real one than the gap without.", "With a U, an order of the d orbitals can distort a crystal far more than it really does."], "caution": "Some of these results are doubtful; see the notes after them.", "structure": {"cell": {"a": 7.772, "b": 9.877, "c": 6.131, "beta": 109.8}, "sites": [["Pb", "2a", 0, 0, 0], ["Fe", "2a", 0, 0.4683, 0], ["Fe", "4c", 0.2271, 0.7771, 0.547], ["C", "2b", 0, 0.0505, 0.5], ["C", "2b", 0, 0.5085, 0.5], ["C", "4c", 0.2294, 0.733, 0.0448], ["O", "2b", 0, 0.6388, 0.5], ["O", "2b", 0, 0.9191, 0.5], ["O", "4c", 0.0598, 0.4425, 0.3586], ["O", "4c", 0.086, 0.1135, 0.3862], ["O", "4c", 0.1875, 0.7956, 0.2025], ["O", "4c", 0.2095, 0.3026, 0.0924], ["O", "4c", 0.211, 0.605, 0.0192]], "relaxed_in": "r²SCAN+U (U = 2.5 eV on Fe)", "starting_structure": "a calculated one from the Alexandria database"}, "values": {"magnetic_order": "ferrimagnetic", "kind_of_order_is_decided_in_this_method": false, "net_moment_μB_per_formula_unit": 4.0, "magnetisation_T": 0.21, "site_moments_μB": {"Fe2": 3.45, "Fe1": -3.49, "O2": 0.03, "O1": 0.04}, "with_spin_orbit": {"sizes_of_spin_moments_μB": {"Fe": 3.46}, "net_spin_moment_μB_per_formula_unit": 4.0}, "without_it_on_the_same_k_points": {"sizes_of_spin_moments_μB": {"Fe": 3.46}, "net_spin_moment_μB_per_formula_unit": 4.0}, "list_of_orders": [{"order": "spins opposed in none of the Fe–Fe pairs at 3.41 Å, all at 3.44 Å and none at 4.42 Å", "energy_meV_per_magnetic_atom": -2.7}, {"order": "spins opposed in none of the Fe–Fe pairs at 3.41 Å, all at 3.44 Å and all at 4.42 Å", "energy_meV_per_magnetic_atom": -2.3}, {"order": "spins opposed in none of the Fe–Fe pairs at 3.41 Å, none at 3.44 Å and all at 4.42 Å", "energy_meV_per_magnetic_atom": -2.3}, {"order": "spins opposed in all of the Fe–Fe pairs at 3.41 Å, all at 3.44 Å and all at 4.42 Å", "energy_meV_per_magnetic_atom": -1.6}, {"order": "the ground state's order (spins opposed in half of the Fe–Fe pairs at 3.41 Å, all at 3.44 Å and half at 4.42 Å)", "energy_meV_per_magnetic_atom": -0.8}, {"order": "parallel spins", "energy_meV_per_magnetic_atom": 0}]}, "ground_state": {"method": "r²SCAN+U", "program": "dft", "energy_above_hull_meV_per_atom": 25}, "notes_on_the_results": {"notes": ["By their coarse meshes of k-points, the list's energies can be several meV off.", "The crystal's relaxation began in space group R32 with 20 atoms in the primitive cell, and didn't keep that symmetry.", "The magnetic order is undecided, since the order that was lowest in rougher runs has no final run on this structure. The values are for the lowest that has one. Spins are parallel out to 3.38 Å, and opposed in all of the Fe1–Fe2 pairs at 3.43 Å and in all at 4.43 Å.", "This is the lowest state found from ten collinear starts. The list's distances and energies, per Fe, are from rougher runs with fewer k-points, on the structure to which parallel spins first relaxed. With the two compared states relaxed and with the full k-points, this state lies 1.4 meV per Fe below parallel spins. The order that is lowest in the list ends 8.5 meV per Fe above this one. It seems to lack the change of structure that this one has. So that difference may be no coupling of the spins, and the pattern of the opposed spins is in doubt. The list leaves out further states, from −1.1 up.", "Parallel spins gain 9.8 meV per Fe by a distortion that changes the crystal's symmetry, to which an opposed order led, and the comparison allows for that.", "The electrons with a U may settle in several states, and this is the lowest that a search found in this cell. The orbitals with a U have less symmetry than the starting structure, and the atoms were free to follow. A run that starts from free atoms' orbitals, with high parallel spins, ends instead in another insulating state. That lies 3 meV per atom above the lowest state that a search of the orbitals finds, with both on a starting guess that a learned potential had relaxed and DFT hadn't."]}}